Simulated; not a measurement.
{"formula": "Ba2Cu2NiF12", "space_group": "P-1", "property": "relaxed structure and formation energy", "method": {"name": "r²SCAN+U (U = 2.4 eV on Ni)", "program": "dft", "known_error": "On oxides and halides with a U in our tests, it missed measured formation enthalpies by 0.03 eV per atom and volumes by 1% on average. Its competing phases and elements may have used any of our builds. Put on one zero, their energies agreed within 0.13 meV per atom in nine of ten, but about one magnetic run in fifty ended in another state."}, "notes": ["A learned potential took the relaxation's first steps, and DFT finished it. No distortion of lower symmetry was looked for, except any that an order of spins or orbitals brings, so the crystal may be unstable against one.", "The hull is built from a list of measured and predicted phases of these elements, in the same method. Most of those were relaxed by a learned potential and then loosely by DFT, which in a few left the potential's cell as it was.", "The energies of the metals with a U, and of O₂, F₂ and Cl₂, each have a shift that is fitted to measured formation enthalpies.", "In our tests on fluorides of Cr and Co, the method favoured the metal's higher valence by about 0.2 eV per metal atom, which bears on the energy above the hull.", "A label such as F1 counts that element's sites, in the structure's order.", "The formation energy is relative to bcc Ba, fcc Cu, Ni's fitted energy and F₂'s fitted energy.", "Our list of phases has no other structure of this formula, so none was compared.", "r²SCAN+U can choose the wrong magnetic order, or give one to a crystal that really has none."], "caution": "Some of these results are doubtful; see the notes after them.", "structure": {"cell": {"a": 5.253, "b": 6.838, "c": 7.458, "alpha": 63.53, "beta": 70.82, "gamma": 73.84}, "sites": [["Ba", "2i", 0.2061, 0.2951, 0.251], ["Cu", "2i", 0.4381, 0.7214, 0.3414], ["Ni", "1a", 0, 0, 0], ["F", "2i", 0.0543, 0.7105, -0.0007], ["F", "2i", 0.1106, 0.8832, 0.2656], ["F", "2i", 0.2537, 0.4665, 0.5414], ["F", "2i", 0.3267, 0.84, 0.5426], ["F", "2i", 0.3798, 0.0358, 0.8364], ["F", "2i", 0.4737, 0.4043, 0.851]], "relaxed_in": "r²SCAN+U (U = 2.4 eV on Ni)", "before_relaxation": {"source": "a guess, made by putting other elements into another crystal's structure, and relaxing or resizing it with learned potentials", "space_group": "P-1", "cell": {"a": 5.24, "b": 6.772, "c": 7.411, "alpha": 63.8, "beta": 70.84, "gamma": 73.85}, "sites": [["Ba", "2i", 0.2067, 0.2928, 0.2627], ["Cu", "2i", 0.4447, 0.723, 0.3336], ["Ni", "1a", 0, 0, 0], ["F", "2i", 0.0504, 0.7188, 0.0041], ["F", "2i", 0.1073, 0.8906, 0.2551], ["F", "2i", 0.2492, 0.4655, 0.5385], ["F", "2i", 0.3205, 0.8479, 0.536], ["F", "2i", 0.3712, 0.0249, 0.8464], ["F", "2i", 0.46, 0.4103, 0.8573]]}}, "values": {"formation_energy_eV_per_atom": -2.747, "energy_above_hull_meV_per_atom": 0, "band_gap_eV": 0.4, "gap_is_direct": false, "least_direct_gap_eV": 0.53, "density_g_per_cm3": 5.11, "volume_Å3_per_atom": 13.16, "magnetic_order": "ferrimagnetic", "kind_of_order_is_decided_in_this_method": false, "net_moment_μB_per_formula_unit": 2.0, "dimensions_of_bonding": 3, "is_polar": false, "nearest_neighbours_Å": {"Cu–F": 1.86, "Ni–F": 1.92, "Ba–F": 2.67}, "neighbours": {"Ba": "12 F at 2.67 to 3.24 Å [BaF₁₂ anticuboctahedron; 2 more F at 3.71 to 3.72 Å]", "Cu": "6 F at 1.86 to 1.97 Å [CuF₆ octahedron, angles 82 to 96°]", "Ni": "6 F (2 at 1.92, 2 at 1.98 and 2 at 2.00 Å) [NiF₆ octahedron, angles 87 to 93°]", "F1": "1 Ni at 1.92 Å and 2 Ba at 2.67 and 2.68 Å", "F2": "1 Cu at 1.88 Å, 1 Ni at 2.00 Å (Cu–F–Ni 132°) and 2 Ba at 2.94 and 3.24 Å", "F3": "2 Cu at 1.95 and 1.97 Å (98° apart) and 2 Ba at 2.91 and 2.98 Å", "F4": "1 Cu at 1.87 Å and 3 Ba (1 at 2.90, 1 at 2.93 and 1 at 3.03 Å)", "F5": "1 Cu at 1.88 Å, 1 Ni at 1.98 Å (Cu–F–Ni 135°) and 1 Ba at 2.81 Å", "F6": "1 Cu at 1.86 Å and 2 Ba at 2.70 and 2.71 Å"}, "shortest_distances_of_other_pairs_Å": {"Cu–Cu": 2.95, "Cu–Ni": 3.53, "Ba–Cu": 3.58, "Ba–Ni": 3.83}, "lowest_mixture_of_other_formulas": [{"formula": "BaCuNiF7", "space_group": "C2", "share_of_atoms": 0.504, "formation_energy_eV_per_atom": -2.683, "structure_is_by_analogy": true}, {"formula": "Ba2Cu3F12", "space_group": "P-1", "share_of_atoms": 0.286, "formation_energy_eV_per_atom": -2.687, "structure_is_by_analogy": true}, {"formula": "Ba3Cu2F12", "space_group": "Pnnm", "share_of_atoms": 0.143, "formation_energy_eV_per_atom": -3.098, "structure_is_by_analogy": true}, {"formula": "BaNiF6", "space_group": "R-3m", "share_of_atoms": 0.067, "formation_energy_eV_per_atom": -2.687, "structure_is_from": "the Materials Project"}], "energy_above_that_mixture_meV_per_atom": -4}, "notes_on_the_results": {"notes": ["Through its 12 F, Ba shares faces with 1 Ba and 2 Cu, edges with 4 Ba, 2 Cu and 1 Ni, and corners with 2 Ba, 2 Cu and 3 Ni. Through its 6 F, Cu shares faces with 2 Ba, edges with 2 Ba and 1 Cu, and corners with 2 Ba and 2 Ni. Through its 6 F, Ni shares edges with 2 Ba, and corners with 6 Ba and 4 Cu.", "The relaxed crystal is itself among the listed phases, one built by analogy with a form of Ba₂Cu₂VF₁₂.", "The magnetic order is undecided, since the lowest states are too close to rank with confidence.", "The gap depends on the order: in r²SCAN+U and on the same k-points, another state, with opposed spins and no net moment, has a gap that is 0.08 eV wider.", "Occupations of the d shells' natural orbitals, out of 1 for each spin, with U = 2.4 eV on Ni: Ni, majority 1.00 × 3, 0.96, 0.93 and minority 1.00 × 3, 0.14, 0.10.", "The electrons with a U may settle in several states, and this is the lowest that a search found in this cell.", "The band gap is indirect, from the zone-boundary point k = (0, 0.5, 0) to the zone-boundary point k = (0.5, 0, 0.5). Both edges of the gap belong to the minority spin. The least direct gap within one spin lies at the zone-boundary point k = (0.5, 0.5, 0). Here k is in the reciprocal axes of the conventional cell.", "The crystal has moments on Cu, which has no U, and in our tests on such compounds the gap in r²SCAN+U was typically a third of HSE06's."]}, "run_times": {"relaxation_and_ground_state": ["The learned potential PET-OMat, first guess at the structure, which DFT may not use (17 atoms): 14 s on 4 vCPUs (Intel Xeon).", "r²SCAN+U single point, 26 runs: from 10 s (17 atoms, 96 k-points, light settings) to 55 s (34 atoms, 105 k-points, spin-polarised) on 16 vCPUs (AMD EPYC), summing to 11 min.", "r²SCAN+U single point, 2 runs (17 atoms, 36 k-points, spin-polarised, light settings): 17 to 27 s each on 4 vCPUs (AMD EPYC).", "r²SCAN+U search for the lowest filling of the orbitals, 2 runs (17 atoms, 12 k-points, spin-polarised, light settings): 32 to 45 s each on 4 vCPUs (AMD EPYC).", "r²SCAN+U relaxation, 5 runs: from 10 s (17 atoms, 80 k-points, 2 steps) to 51 s (34 atoms, 48 k-points, spin-polarised, 6 steps) on 16 vCPUs (AMD EPYC), summing to 3.0 min.", "r²SCAN+U single point with band energies, 2 runs (17 atoms, 210 k-points, spin-polarised): 35 s (bands at 36 k-points) and 55 s (bands at 316 k-points) on 16 vCPUs (AMD EPYC).", "Together these used 4.2 vCPU-hours."]}}